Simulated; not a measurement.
{"formula": "Ca2Cu3Si", "space_group": "Cm", "property": "surface energy and work function", "of": {"face": "(2 0 -1)", "terminations": ["CaCu, with Cu at 1.08 Å beneath it as cut", "Ca, with Si at 0.19 Å beneath it as cut"]}, "method": {"name": "r²SCAN on a slab", "program": "dft", "known_error": "In our r²SCAN tests, work functions were 0.2 eV too low on average and up to 0.7 (37 faces of 16 crystals), and five elements' mean surface energies within 21% of measurement; compounds' are untested."}, "notes": ["The surface stress is rough: in our test on one face of a metal, it went from 0.8 to 1.9 N/m with the mesh and the thickness.", "The cut breaks 18.2 Ca–Cu (2.98 to 3.12 Å), 9.1 Ca–Ca (3.52 Å), 9.1 Ca–Si (3.23 Å) and 4.6 Cu–Si (2.43 Å) bonds per nm², for the two new faces together.", "The slab's two sides differ, so its energy and stress are their means, and any pair of numbers is in the order of the terminations.", "The slab is bare and stoichiometric. A learned potential (PET-OMat) chose its cut and starting positions, from which r²SCAN relaxed it, with its middle held. A reconstruction may have been missed, and no other thickness was tried."], "caution": "The crystal's structure or ground state is in some doubt; see the notes after the results.", "values": {"mean_surface_energy_J_per_m2": 0.73, "work_function_eV": [2.67, 2.75], "mean_tensile_surface_stress_averaged_over_directions_N_per_m": 0.8, "outer_atoms_move_out_from_slab_middle_A": [{"Cu": -0.4, "Ca": 0.03}, {"Ca": 0.05}]}, "structure": {"cell": {"a": 10.005, "b": 4.292, "c": 7.105, "beta": 134.02}, "sites": [["Ca", "2a", 0, 0, 0], ["Ca", "2a", 0.1121, 0, 0.6218], ["Cu", "2a", 0.3779, 0, 0.5606], ["Cu", "2a", 0.406, 0, 0.2132], ["Cu", "2a", 0.7227, 0, 0.0617], ["Si", "2a", 0.7252, 0, 0.4127]], "relaxed_in": "r²SCAN", "starting_structure": "a calculated one from the Alexandria database", "slab": {"atoms": 18, "thickness_A": 15.0, "surface_cell": {"a": 4.29, "b": 5.54, "gamma": 112.8}}}, "ground_state": {"method": "r²SCAN", "program": "dft", "energy_above_hull_meV_per_atom": 48, "magnetic_order": "none"}, "notes_on_the_results": {"notes": ["The remaining notes are on the crystal's structure and ground state.", "Another structure of this formula, one built by analogy with a form of Mg₂Cu₃Si, in space group P6_3/mmc, lies 7 meV per atom below the crystal."]}, "run_times": {"this_property": ["The learned potential PET-OMat, first guess at the structure, which DFT may not use (6 atoms): 9 s on 4 vCPUs (AMD EPYC).", "The learned potential PET-OMat, screening and relaxations of candidate slabs, 3 runs (at most 112 atoms): from 26 s (1 face) to 2.6 min (15 faces) on 16 vCPUs (AMD EPYC), summing to 3.8 min.", "r²SCAN relaxation in a fixed cell, 3 runs (cell with vacuum): from 25 s (18 atoms, 81 k-points, 4 steps) to 55 s (30 atoms, 36 k-points, 5 steps) on 16 vCPUs, summing to 2.1 min.", "r²SCAN single point, 6 runs: from 22 s (6 atoms, 13×13×13 k-mesh) to 64 s (6 atoms, 1,984 k-points) on 16 vCPUs, summing to 4.1 min.", "Together these used 2.7 vCPU-hours.", "These runs were for 3 cuts of its faces together."]}}